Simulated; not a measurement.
{"formula": "Be2PN3", "space_group": "Cmc2_1", "property": "lattice thermal conductivity", "of": {"temperature_K": 600}, "method": {"name": "the phonons' Boltzmann equation with three-phonon, four-phonon and isotope scattering, and wave-like tunnelling between branches, on forces from r²SCAN", "program": "The DFT code, phono3py 4.13 and FourPhonon 1.3, with our own scripts for the force constants", "known_error": "In our test of r²SCAN near 300 K on 44 crystals that are bonded in three dimensions, it lay typically 13% above single crystals' measured values and 50% above polycrystals', and one in ten was off by a factor of 2."}, "notes": ["The crystal is taken as perfectly ordered, and any mixing of its elements on one kind of site, as in a solid solution, would usually lower the conductivity, and greatly if their masses differ widely.", "The conductivity is a mean over directions, for the perfect lattice as it is at 0 K, whether or not that survives to this temperature.", "The force constants were fitted to the forces in 118 randomly displaced supercells, with Born charges found by perturbation theory with r²SCAN.", "The strongest bonds set the cubic forces' share, which says little of a loosely held atom.", "The carriers' medians are weighted by the heat that each mode carries, and that of the free path needn't be the product of the other two. These medians follow whichever modes still carry the heat, so more scattering can raise them.", "Branches are counted from the lowest at each wavevector.", "The phonons' mesh has 810 wavevectors, and a listed mode's share of the heat is that of all its equivalent wavevectors together. The modes nearest Γ also stand for the longer waves that the mesh misses, so their shares, and those of the lowest frequencies, depend on the mesh.", "Tunnelling between branches is in the conductivity, and is left out of the shares of the heat and of the medians.", "The grains' walls are taken to scatter every phonon. The values by axis within one grain have the bulk crystal's tunnelling.", "An element's sites are numbered in the order in which the structure lists them.", "Wavevectors q are in the reciprocal axes of the conventional cell.", "The remaining notes are on the crystal's structure and ground state.", "The gap in r²SCAN is typically 20 to 30% too narrow, by our tests."], "values": {"conductivity_W_per_m_K": 42, "conductivity_by_axis_W_per_m_K": {"a": 35, "b": 40, "c": 50}, "isotopically_pure_conductivity_W_per_m_K": 42, "conductivity_in_100_nm_grains_W_per_m_K": 28, "conductivity_by_axis_within_one_100_nm_grain_W_per_m_K": {"a": 23, "b": 26, "c": 35}, "frequency_below_which_heat_is_carried_in_100_nm_grains_cm-1": {"50%": 271, "90%": 548}, "percent_of_heat_by_the_lowest_three_branches_in_100_nm_grains": 62, "lattice_thermal_diffusivity_mm2_per_s": 9.7, "isochoric_heat_capacity_MJ_per_m3_K": 4.28, "heat_carriers": {"median_free_path_nm": 36, "median_speed_km_per_s": 6.7, "median_lifetime_ps": 5.0, "percent_of_heat_capacity_that_carries_half_the_heat": 2.1}, "frequency_below_which_heat_is_carried_cm-1": {"50%": 224, "90%": 511}, "percent_of_heat_by_frequency_cm-1": {"0 to 100": 15, "100 to 200": 27, "200 to 300": 26, "300 to 400": 11, "400 to 500": 9, "500 to 600": 6, "over 600": 5}, "percent_of_heat_by_branch": {"1": 27, "2": 26, "3": 19, "4": 3, "5": 4, "6": 2, "7 to 36": 19}, "modes_that_carry_the_most_heat": [{"branch": 2, "at": "q = (0, 0, 1/9)", "equivalent_wavevectors": 2, "frequency_cm-1": 60, "speed_km_per_s": 7.3, "lifetime_ps": 63, "percent_of_heat": 1.8}, {"branch": 1, "at": "q = (1/5, 1/9, 1/9)", "equivalent_wavevectors": 8, "frequency_cm-1": 104, "speed_km_per_s": 7.5, "lifetime_ps": 19, "percent_of_heat": 1.6}, {"branch": 1, "at": "q = (0, 1/9, 0)", "equivalent_wavevectors": 2, "frequency_cm-1": 57, "speed_km_per_s": 7.5, "lifetime_ps": 59, "percent_of_heat": 1.6}, {"branch": 3, "at": "q = (0, 1/9, 1/9)", "equivalent_wavevectors": 4, "frequency_cm-1": 134, "speed_km_per_s": 12, "lifetime_ps": 12, "percent_of_heat": 1.5}, {"branch": 3, "at": "q = (1/5, 1/9, 1/9)", "equivalent_wavevectors": 8, "frequency_cm-1": 161, "speed_km_per_s": 11, "lifetime_ps": 6.3, "percent_of_heat": 1.3}, {"branch": 2, "at": "q = (1/5, 1/9, 0)", "equivalent_wavevectors": 4, "frequency_cm-1": 86, "speed_km_per_s": 7.7, "lifetime_ps": 24, "percent_of_heat": 1.2}, {"branch": 1, "at": "q = (1/5, 0, 0)", "equivalent_wavevectors": 2, "frequency_cm-1": 57, "speed_km_per_s": 7.2, "lifetime_ps": 46, "percent_of_heat": 1.2}, {"branch": 1, "at": "q = (0, 0, 1/9)", "equivalent_wavevectors": 2, "frequency_cm-1": 57, "speed_km_per_s": 7.0, "lifetime_ps": 44, "percent_of_heat": 1.1}], "heat_capacity_weighted_anharmonic_linewidth_percent_of_frequency": 0.59, "cubic_forces_at_classical_thermal_displacements_percent_of_harmonic": 15, "four_phonon_percent_of_heat_carrying_phonons_scattering": 7, "tunnelling_percent_of_conductivity": 1}, "structure": {"cell": {"a": 8.428, "b": 4.873, "c": 4.564}, "sites": [["Be", "8b", 0.1714, 0.1613, 0], ["P", "4a", 0, 0.3236, 0.484], ["N", "4a", 0, 0.3509, 0.8554], ["N", "8b", 0.16, 0.1733, 0.3794]], "relaxed_in": "r²SCAN", "starting_structure": "a calculated one, made by putting other elements into a structure from the Materials Project or the Crystallography Open Database and relaxing it with the learned potential PET-OMat"}, "ground_state": {"method": "r²SCAN", "program": "dft", "energy_above_hull_meV_per_atom": 0, "magnetic_order": "none"}, "notes_on_the_results": {"notes": ["The conductivity would be 11% higher without four-phonon scattering, and 2% lower in the relaxation-time approximation.", "Our own correction for the longest sound waves, which phono3py's mesh samples poorly, gives 9% of the conductivity.", "By the fitted force constants, the lowest optical mode at Γ is 331 cm⁻¹, moving the atoms mostly along a, with 44% of its kinetic energy on N (36% on N2), 40% on P and 16% on Be; and the lowest mode of the waves that double the cell, at q = (0, 0, 1/2), is 234 cm⁻¹, moving the atoms mostly along a, with 45% of its kinetic energy on N (31% on N2 and 14% on N1), 37% on P and 18% on Be.", "A separate calculation of its harmonic spectrum, by frozen waves, found no imaginary mode at its own wavevectors."]}, "run_times": {"this_property": ["Drawing of randomly displaced supercells: 2 s on 4 vCPUs (Intel Xeon).", "r²SCAN single point, 14 runs (60 atoms): from 6 s to 9 s (both of those: 12 k-points) on 16 vCPUs, summing to 1.8 min.", "r²SCAN single point, 108 runs: from 6 s (36 atoms, 12 k-points) to 22 s (48 atoms, 12 k-points) on 4 vCPUs (AMD EPYC), summing to 22 min.", "r²SCAN DFPT permittivity and Born charges with their ground state (12 atoms, 90 k-points, further k-points of its own for the field's response): 6 s on 16 vCPUs (AMD EPYC).", "phono3py and FourPhonon, phonon Boltzmann transport with three-phonon scattering and randomly sampled four-phonon processes, after a fit of force constants to given forces (12 atoms, 810 three-phonon q-points): 4.3 min on 16 vCPUs (Intel Xeon).", "Together these used 3.1 vCPU-hours."]}}